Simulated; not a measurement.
{"fragment": "HI", "formula": "HI", "covered_by": "I*, 10 in the cell, or 7.3 a nm²", "face": "γ-TiAl(110)", "about": "Part of a network of reactions for the thermal atomic layer deposition of TiAl on itself. The slab was cut from the crystal at rev-vdW-DF2's lattice (a = 2.808, c = 4.064 Å), and is 8.4 Å thick, with its lowest 57% of atoms held and Al outermost. Its indices are those of the usual four-atom cell, whose a is √2 times that one. In rev-vdW-DF2 it had the lowest surface energy, by only 1 to 3%, of 8 endings of 5 low-index faces that aren't polar, each in its smallest cell, at chemical potentials midway between those of the film's equilibria with its two neighbouring solids. In rev-vdW-DF2's tests of this slab with Cl, CO and an adatom, a finer k-mesh than the energies' moved an energy of adsorption by up to 0.02 eV (1.3%), a wider cell (where the site was the same) by 0.02 eV (1.4%), and more held layers by 0.09 eV (6.0%), where the percentages are of those energies' mean size. The film is taken to be this form of the crystal, though it may grow in another, or be amorphous. The clean slab has no moment in rev-vdW-DF2, but r²SCAN+rVV10 has a magnetic state that is 5 meV an atom lower, which isn't used.", "method": "Plane-wave PAW DFT in our DFT code. rev-vdW-DF2 made the structures and vibrations, from starts that learned potentials proposed, and r²SCAN+rVV10, optB88-vdW and RPBE are single points on those structures. optB88-vdW is close kin to rev-vdW-DF2, so their agreement shows little. RPBE has no dispersion, so it binds large fragments too weakly, to the slab and to each other. A star marks what is adsorbed. Energies are electronic, with no zero-point energy unless they say so. PET-MAD ran with D3 dispersion. The slab is Al48Ti36, with its lowest 48 atoms held, in a cell of 1.37 nm² by 27.5 Å, with a dipole correction. Its k-mesh is 2×2 shifted for structures and 3×3 for energies, which are extrapolated from a Gaussian smearing of 0.2 eV. Each energy had a search for lower electronic states. rev-vdW-DF2's also tested for a magnet, and the other methods have spin only where it found one. In a bond or a structure the slab's atoms are marked (s) and the layer's (l), and z is from the slab's highest atom under the layer alone. Atoms count as bonded within 1.22 times the sum of their covalent radii plus 0.1 Å, and hollows of different stacking aren't told apart. Wavenumbers are with the slab held still, so by the reduced mass the stretch of a bond to one of its atoms is too low, by up to about half where that atom is much the lighter. The layer is held still too, so the stretch of a heavy atom's bond to one of its light atoms can be several times too low. The layer's copies are spectators, and whatever the equation names is added to them. Every structure has that same count, which stay whole on the slab but are arranged anew, and its energy is taken against the layer alone, as its own search arranged it, which needn't be the lowest way. What is added can squeeze the spectators into the rest of a small cell, which can cost more than on a wide face at this coverage. Only a metal atom that is added, bare or in a complex, may bond to spectators, and not if one of its ligands is their like. Any other bond to one counts as another species, and so as another step. Whether such a layer would form, or last at a process's temperature, isn't tested here.", "the_layer_alone_in_rev-vdW-DF2": {"copies_by_their_bonds": {"I to 1 Al": 4, "I to 2 Al": 4, "I to 1 Al and 2 Ti": 1, "I to 2 Al and 2 Ti": 1}, "it_rebuilds_the_face": "It moves atoms of the slab by up to about 1.8 Å."}, "known_errors": ["Against 9 binding energies of H, O and small molecules on Ru, Rh and Ir, derived from measurements, the mean absolute error was 0.33 eV (29% of the mean size) in rev-vdW-DF2, 0.49 (43%) in r²SCAN+rVV10, 0.33 (29%) in optB88-vdW and 0.29 (25%) in RPBE. In rev-vdW-DF2, all of them were too strong. RPBE's error is mostly that of NH₃ and two alkanes, which it binds too weakly or not at all. In rev-vdW-DF2, 7 differences between them of over 0.2 eV (0.61 on average) were 25% off, and 100% had the right sign. So rev-vdW-DF2 missed our pass mark (0.2 eV and 25%, with differences under 50% off and 85% right in sign). Trends between faces are barely tested. No measured case had a halogen, a precursor or a large ligand, or was on Mo or a compound.", "That check is of clean faces. Among spectators only two values were checked, water's binding among O on Ru and CO's barrier to burning among O on Rh (with 0.44 of a layer, against the measured 0.5), and the mean absolute error was 0.18 eV (20% of the mean size) in rev-vdW-DF2, 0.33 (37%) in r²SCAN+rVV10, 0.18 (21%) in optB88-vdW and 0.27 (30%) in RPBE. These are too few for a pass.", "A lower arrangement may exist. A fragment that is no step's reactant has seldom had such a start.", "Of 161 random states and tops on covered faces, a search twice as long from another seed found one lower by over 0.1 eV for 29 (18%), by 1.12 eV at most, and only a higher one for 25. It found one for 1 of the 2 that had none.", "In 14 random cases with no spin in the narrower cells, VASP's r²SCAN+rVV10 gave the saddles' heights over their two ends within 0.008 eV of this program's on average (1.0% of their mean size), and 0.04 eV at worst."], "search": "The learned potential PET-MAD relaxed 124 starts, and then 64 changes to the lowest. Some were set aside, as it bonded to a spectator (32 starts); it broke up (20 starts); one of the slab's atoms left its site (12 starts); a spectator rose out of contact with the slab (7 starts); two spectators came within bonding distance (3 starts). Another learned potential relaxed the lowest again. DFT relaxed 4 of the proposed structures.", "reaction": "HI(g) → HI*", "its_energy_eV": {"covered": {"rev-vdW-DF2": -0.31, "r²SCAN+rVV10": -0.32, "optB88-vdW": -0.38, "RPBE": 0.14, "range": "0.52 eV, 181% of their mean size (0.07 eV without RPBE)", "signs": "differ, but only by RPBE's"}, "clean": {"rev-vdW-DF2": -0.29, "r²SCAN+rVV10": -0.27, "optB88-vdW": -0.33, "RPBE": 0.02}}, "rise_from_the_clean_face_eV": {"rev-vdW-DF2": -0.02, "r²SCAN+rVV10": -0.04, "optB88-vdW": -0.05, "RPBE": 0.12, "range": "0.17 eV, of values near zero (0.03 eV without RPBE)", "signs": "differ, but only by RPBE's"}, "in_rev-vdW-DF2": {"bonded": "it lies clear of the slab", "bonded_on_the_clean_face": "no bond to the slab", "bonds_to_the_slab_Å": "none, and the nearest contact is 4.50 Å", "own_bonds_Å": {"I1–H2": 1.65}, "bader_charge_e": -0.03, "bader_charges_e": {"I1": 0.0, "H2": -0.03}, "work_function_eV": {"the_layer_alone": 4.8, "with_it": 4.85}, "wavenumbers_cm-1": "24 27 34 236 261 2002", "to_the_nearest_spectators_Å": ["H2–I(l) 2.69", "I1–I(l) 4.17", "I1–I(l) 4.17"], "structure_Å": "I1 0.00 0.00 3.57; H2 1.47 0.28 2.89; I(l) 3.91 0.56 1.79; I(l) -1.43 -3.47 1.75; I(l) -0.05 3.71 1.68"}, "notes_on_the_results": {"doubts": ["HI*, with the layer, moves an atom of the slab by about 2.3 Å, so it doesn't simply lie on the face as that was cut."]}, "run_times": ["a search for a fragment's layers with the learned potential PET-MAD (98 atoms): 3,513 s on 16 vCPUs (AMD EPYC).", "anneals by molecular dynamics, and relaxations with a learned potential, and not DFT (94 atoms): 126 s on one shared H100.", "relaxations with a learned potential, and not DFT, 2 runs (94 to 96 atoms): 2 s each on one shared H100.", "rev-vdW-DF2 relaxation of a slab in our DFT code, 9 runs (94 to 96 atoms): 71 to 272 s each on 16 vCPUs (AMD EPYC).", "rev-vdW-DF2 single point on a slab in our DFT code, with a search for lower electronic states, 6 runs (94 to 96 atoms): 28 to 562 s each on 16 vCPUs (AMD EPYC, Intel Xeon).", "a search for a fragment's poses with the learned potential PET-MAD (86 atoms): 133 s on 16 vCPUs (AMD EPYC).", "a search for a fragment's poses among spectators with the learned potential PET-MAD (96 atoms): 705 s on 16 vCPUs (AMD EPYC).", "r²SCAN+rVV10 single point on a slab in our DFT code, with a search for lower electronic states, 3 runs (94 to 96 atoms): 144 to 490 s each on 16 vCPUs (AMD EPYC, Intel Xeon).", "optB88-vdW single point on a slab in our DFT code, with a search for lower electronic states, 3 runs (94 to 96 atoms): 52 to 149 s each on 16 vCPUs (AMD EPYC, Intel Xeon).", "RPBE single point on a slab in our DFT code, with a search for lower electronic states, 3 runs (94 to 96 atoms): 50 to 175 s each on 16 vCPUs (AMD EPYC, Intel Xeon).", "rev-vdW-DF2 force constants of an adsorbate by finite differences in our DFT code (96 atoms): 171 s on 16 vCPUs (AMD EPYC)."]}